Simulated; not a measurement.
{"material": "amorphous SiO₂/largely crystalline HfO₂ with an oxide layer of 75% Zr and 25% Ti", "family": "dipole layers between amorphous silica and largely crystalline hafnia", "design": {"dopant": "Zr", "codopant": "Ti", "share": 25}, "added_cations_1e14_per_cm2": {"Ti": 1.81, "Zr": 5.44}, "method": "Learned potentials made this structure. NEP89 quenched the two films, and PET-MAD relaxed them, and then, with every mass set to 25 u, melted the middle of the stack at 5000 K, held it at 3200 K for 4.5 ps, cooled it to 1400 K in 9 ps and then to 100 K, and relaxed it. r²SCAN at 500 eV (PAW, Γ point, dipole correction) then relaxed it for up to 12 steps, towards 0.12 eV/Å. Atoms tagged 0 stayed where the potentials put them, and those tagged 2 moved as one body. The undoped stacks' and crystalline oxides' values were calculated beforehand in the DFT code, with the same PAW files. A threshold shift is the vacuum step of a blank, which is the same stack with a layer of HfO₂, less this stack's.", "check_against_measurements": "This method missed its check: for six elements, differences between mean shifts were 0.32 V off, where 0.25 was allowed and predicting no change gives 0.44. That supports a large change's direction, and not its size. The other quantities are unchecked. Measured with Ti alone, in other stacks: about +0.25 V for 1 nm of its oxide (Maeng et al., Applied Physics Letters 96, 082905, 2010). No measured shift was compared for Zr.", "limits": "There is no silicon channel, gate metal or fixed charge, and the layer was put at the interface by hand. The potentials have no explicit long-range electrostatics. PET-MAD's energies favour large dipoles more than r²SCAN's do, so it probably exaggerates differences between layers. The slab's free faces can set its gap. The melt's height is fixed by an assumed volume for each oxide, which the added thickness mostly repeats.", "note": "This is one small glass. Its step scatters from glass to glass by 0.6 to 1.2 V, depending on the layer, so only the mean of many is a prediction. A state's shares are as the DFT code divides it among the atoms, and another division would give other shares.", "zero_of_the_shifts": "The blank only adds HfO₂ to HfO₂, which should shift nothing, yet its vacuum step lies 0.26 ± 0.05 V from that of the stack with no layer, for an unknown cause. So the zero of these shifts is unsure by about that much, and those from the blank were mostly more negative than the measured ones. This layer's mean shift is negative from the blank and positive from the stack with no layer, so the calculation doesn't show which way it moves a threshold.", "threshold_shift_of_all_cells_V": {"mean": -0.047, "standard_error": 0.061, "cells": 127, "mean_from_the_stack_with_no_layer": 0.218}, "r2SCAN": {"vacuum_step_hafnia_less_silica_eV": 0.36, "slab_gap_eV": 3.315, "highest_filled_state_shares": {"Si": 0.0, "O": 0.95, "Hf": 0.05, "Zr": 0.0, "Ti": 0.0}, "lowest_empty_state_shares": {"Si": 0.01, "O": 0.26, "Hf": 0.03, "Zr": 0.29, "Ti": 0.41}, "threshold_shift_V": -0.756, "largest_force_left_eV_per_angstrom": 0.098, "dopants": {"Ti": {"effective_coordination_number": 4.08, "oxygen_bond_angstrom": 1.851, "share_of_its_oxygens_on_Si": 0.33, "share_of_its_oxygens_on_Hf": 0.44}, "Zr": {"effective_coordination_number": 5.63, "oxygen_bond_angstrom": 2.127, "share_of_its_oxygens_on_Si": 0.52, "share_of_its_oxygens_on_Hf": 0.55}}, "Si_O_Si_bridges": 40, "oxygens_on_one_Si": 17, "O_O_bonds": 0}, "structure_from_the_learned_potentials": {"cell_angstrom": [10.5, 10.5, 30.0], "elements": "Si O O Si Si Si Si O O Si Si O Si O O O O O O Si O O Si O O O O Si O Si O Si O O O O O O Si O O O Si O Si O Si Si O Si O Si Si O O Si O O O O O O O Si O Si O O O O O O O O O O Hf O O O O O O Hf Hf O Hf Hf Hf Hf O Hf O O Hf Hf Hf O O O O O O Hf Hf O O O O O O O Hf O O Hf O O O O O Hf O Hf O O O O O O O Hf O Hf O Hf Hf O O O Hf O Hf Hf O O Zr O O O O O O Zr O Zr O Zr Ti O O O O O Zr Ti O Zr", "tags": "111001111100101010001101100110101000101010111000011100101001101101110101111211211211111112111211211121221121112122111221211122121221121121112211111111111111111111111111", "positions_angstrom": [[6.816, 0.324, 13.605], [4.136, 4.494, 10.743], [0.272, 9.632, 12.122], [3.596, 3.694, 6.605], [5.059, 10.08, 8.425], [8.6, 4.599, 11.762], [2.946, 5.05, 11.707], [6.158, 0.021, 12.125], [8.399, 10.417, 13.594], [0.182, 0.321, 10.989], [6.963, 6.134, 8.192], [6.933, 4.547, 8.483], [5.597, 2.706, 14.88], [4.485, 0.013, 5.215], [7.707, 6.129, 16.286], [4.47, 0.942, 7.729], [1.709, 0.382, 10.424], [0.477, 1.61, 7.872], [4.698, 9.013, 7.277], [1.615, 8.083, 7.064], [2.949, 8.116, 14.551], [10.231, 5.919, 9.307], [4.222, 6.594, 6.558], [10.21, 1.682, 11.731], [7.938, 3.533, 10.77], [10.227, 4.294, 7.214], [6.672, 10.283, 8.592], [5.097, 9.499, 11.461], [3.452, 6.153, 12.764], [5.058, 1.201, 6.212], [10.228, 4.496, 11.332], [3.952, 9.093, 5.814], [9.845, 10.479, 9.664], [4.401, 7.62, 5.277], [2.312, 8.982, 5.855], [0.42, 6.954, 6.992], [2.033, 3.889, 12.374], [8.428, 6.353, 7.49], [4.286, 3.231, 9.718], [5.656, 6.439, 7.3], [8.337, 8.373, 11.451], [4.059, 3.789, 8.153], [2.831, 0.898, 11.463], [3.567, 2.019, 10.584], [7.197, 3.235, 9.377], [4.502, 2.638, 5.761], [7.608, 0.792, 7.693], [0.862, 3.185, 7.689], [8.03, 2.126, 8.564], [7.157, 7.341, 11.087], [9.43, 2.295, 14.872], [0.733, 4.951, 10.103], [9.959, 5.845, 7.731], [2.048, 3.235, 6.589], [7.072, 9.102, 18.259], [10.395, 0.1, 8.126], [6.91, 7.062, 9.514], [1.39, 3.783, 9.116], [3.802, 5.15, 5.957], [4.611, 9.713, 9.915], [2.049, 1.208, 12.87], [8.996, 0.065, 7.264], [1.89, 7.941, 20.529], [3.243, 6.469, 14.338], [0.916, 9.347, 7.865], [1.348, 4.573, 15.913], [5.769, 2.616, 9.731], [5.717, 7.998, 11.621], [6.688, 1.162, 6.377], [1.926, 5.832, 10.696], [2.917, 7.122, 7.473], [7.671, 5.916, 11.729], [9.611, 2.746, 19.83], [1.632, 0.798, 20.564], [9.15, 7.474, 20.969], [6.82, 0.236, 24.785], [5.784, 5.964, 16.678], [4.33, 9.04, 18.914], [8.75, 6.012, 23.145], [6.448, 5.868, 21.797], [3.894, 5.191, 20.01], [10.014, 3.972, 22.404], [8.912, 4.128, 13.275], [6.593, 2.322, 18.096], [6.008, 4.936, 20.005], [5.263, 1.978, 16.326], [0.735, 7.756, 18.798], [3.757, 7.36, 19.881], [0.308, 2.314, 21.329], [5.348, 5.812, 23.655], [7.997, 5.342, 19.426], [5.602, 2.304, 21.873], [7.604, 0.81, 19.503], [3.661, 9.404, 23.613], [6.036, 10.081, 20.003], [10.424, 5.911, 21.804], [7.687, 7.59, 22.439], [5.451, 4.228, 17.97], [10.145, 1.166, 17.378], [7.432, 0.839, 16.927], [6.732, 4.814, 24.629], [5.083, 8.031, 16.611], [0.452, 7.513, 22.909], [5.58, 9.855, 23.595], [7.781, 7.371, 19.242], [6.781, 8.369, 20.756], [7.494, 2.679, 22.695], [5.853, 6.654, 18.808], [6.544, 3.034, 20.084], [4.174, 7.359, 21.778], [2.072, 2.475, 22.53], [1.594, 3.624, 20.102], [2.824, 0.547, 22.358], [6.146, 7.883, 23.765], [8.301, 3.493, 17.361], [5.721, 10.043, 16.697], [2.718, 6.8, 18.193], [6.466, 0.268, 21.978], [4.706, 4.099, 22.632], [6.055, 10.0, 14.752], [3.594, 6.544, 24.157], [2.951, 4.031, 21.646], [9.314, 7.529, 17.972], [8.844, 10.346, 18.244], [8.629, 9.27, 23.056], [9.973, 0.804, 22.5], [9.22, 9.522, 16.264], [8.985, 2.399, 24.734], [5.191, 0.818, 18.535], [1.921, 5.638, 22.123], [4.541, 1.29, 23.182], [9.689, 4.3, 18.736], [6.381, 4.096, 15.241], [8.262, 0.928, 23.616], [1.917, 5.751, 14.909], [10.295, 9.271, 21.806], [8.386, 4.055, 23.83], [10.022, 9.464, 19.702], [4.042, 2.595, 20.559], [2.973, 4.044, 16.474], [2.544, 7.671, 22.913], [1.539, 9.602, 22.661], [3.063, 0.346, 19.14], [9.593, 7.457, 15.863], [6.646, 1.915, 13.917], [3.664, 10.375, 16.378], [8.463, 4.108, 15.402], [0.217, 8.446, 14.234], [0.966, 7.706, 16.694], [8.426, 7.588, 14.16], [1.883, 9.484, 18.226], [2.77, 1.994, 17.946], [0.933, 4.376, 17.559], [0.4, 2.965, 13.076], [4.514, 6.01, 15.168], [1.725, 9.618, 13.691], [4.1, 2.643, 14.288], [2.965, 1.96, 15.831], [9.121, 8.782, 13.08], [10.162, 5.24, 15.676], [1.298, 3.146, 15.021], [3.618, 10.0, 12.113], [4.121, 10.442, 20.911], [0.154, 5.877, 19.705], [2.999, 8.407, 16.809], [9.927, 0.705, 15.72], [1.25, 0.392, 15.18], [2.873, 3.956, 18.517]]}, "structure_after_r2SCAN": {"cell_angstrom": [10.5, 10.5, 30.0], "elements": "Si O O Si Si Si Si O O Si Si O Si O O O O O O Si O O Si O O O O Si O Si O Si O O O O O O Si O O O Si O Si O Si Si O Si O Si Si O O Si O O O O O O O Si O Si O O O O O O O O O O Hf O O O O O O Hf Hf O Hf Hf Hf Hf O Hf O O Hf Hf Hf O O O O O O Hf Hf O O O O O O O Hf O O Hf O O O O O Hf O Hf O O O O O O O Hf O Hf O Hf Hf O O O Hf O Hf Hf O O Zr O O O O O O Zr O Zr O Zr Ti O O O O O Zr Ti O Zr", "tags": "111001111100101010001101100110101000101010111000011100101001101101110101111211211211111112111211211121221121112122111221211122121221121121112211111111111111111111111111", "positions_angstrom": [[6.97, 0.316, 13.466], [4.197, 4.516, 10.683], [0.383, 9.627, 12.074], [3.596, 3.694, 6.605], [5.059, 10.08, 8.425], [8.658, 4.595, 11.743], [3.012, 5.072, 11.641], [6.27, 0.042, 11.996], [8.541, 10.378, 13.451], [0.269, 0.315, 10.958], [6.963, 6.134, 8.192], [6.933, 4.547, 8.483], [5.795, 2.682, 14.754], [4.485, 0.013, 5.215], [7.911, 6.061, 16.209], [4.47, 0.942, 7.729], [1.793, 0.356, 10.375], [0.477, 1.61, 7.872], [4.698, 9.013, 7.277], [1.615, 8.083, 7.064], [3.125, 8.086, 14.452], [10.253, 5.927, 9.298], [4.222, 6.594, 6.558], [10.302, 1.697, 11.659], [7.997, 3.538, 10.743], [10.227, 4.294, 7.214], [6.672, 10.283, 8.592], [5.176, 9.5, 11.433], [3.591, 6.17, 12.658], [5.058, 1.201, 6.212], [10.281, 4.516, 11.314], [3.952, 9.093, 5.814], [9.885, 10.47, 9.665], [4.401, 7.62, 5.277], [2.312, 8.982, 5.855], [0.42, 6.954, 6.992], [2.111, 3.917, 12.311], [8.428, 6.353, 7.49], [4.324, 3.234, 9.698], [5.656, 6.439, 7.3], [8.435, 8.322, 11.39], [4.059, 3.789, 8.153], [2.897, 0.9, 11.424], [3.595, 2.029, 10.536], [7.217, 3.24, 9.378], [4.502, 2.638, 5.761], [7.608, 0.792, 7.693], [0.862, 3.185, 7.689], [8.03, 2.126, 8.564], [7.214, 7.326, 11.08], [9.627, 2.267, 14.758], [0.772, 4.971, 10.09], [9.959, 5.845, 7.731], [2.048, 3.235, 6.589], [7.339, 9.039, 18.125], [10.395, 0.1, 8.126], [6.917, 7.053, 9.513], [1.39, 3.783, 9.116], [3.802, 5.15, 5.957], [4.625, 9.672, 9.901], [2.114, 1.216, 12.816], [8.996, 0.065, 7.264], [2.147, 7.862, 20.374], [3.416, 6.448, 14.239], [0.916, 9.347, 7.865], [1.575, 4.51, 15.807], [5.798, 2.608, 9.726], [5.797, 8.006, 11.626], [6.688, 1.162, 6.377], [1.976, 5.862, 10.647], [2.917, 7.122, 7.473], [7.708, 5.897, 11.716], [9.866, 2.689, 19.708], [1.894, 0.735, 20.426], [9.413, 7.399, 20.83], [7.092, 0.165, 24.644], [5.982, 5.922, 16.558], [4.562, 8.972, 18.757], [9.022, 5.941, 23.004], [6.728, 5.8, 21.649], [4.151, 5.115, 19.881], [10.286, 3.901, 22.262], [8.994, 4.1, 13.232], [6.806, 2.27, 17.967], [6.268, 4.88, 19.875], [5.492, 1.947, 16.197], [0.997, 7.676, 18.663], [4.027, 7.278, 19.732], [0.57, 2.247, 21.203], [5.62, 5.742, 23.513], [8.233, 5.282, 19.271], [5.869, 2.257, 21.754], [7.838, 0.756, 19.372], [3.933, 9.333, 23.472], [6.284, 10.007, 19.875], [10.694, 5.838, 21.679], [7.959, 7.52, 22.297], [5.692, 4.174, 17.838], [10.369, 1.146, 17.287], [7.67, 0.78, 16.792], [7.004, 4.743, 24.487], [5.332, 7.992, 16.478], [0.724, 7.442, 22.767], [5.852, 9.784, 23.453], [8.037, 7.311, 19.102], [7.042, 8.302, 20.618], [7.766, 2.608, 22.554], [6.077, 6.607, 18.688], [6.783, 2.98, 19.949], [4.447, 7.283, 21.625], [2.344, 2.404, 22.388], [1.865, 3.552, 19.97], [3.096, 0.476, 22.216], [6.418, 7.812, 23.624], [8.525, 3.409, 17.259], [5.956, 9.989, 16.569], [2.975, 6.728, 18.048], [6.738, 0.197, 21.836], [4.978, 4.028, 22.49], [6.21, 9.988, 14.604], [3.866, 6.473, 24.015], [3.214, 3.958, 21.515], [9.581, 7.438, 17.838], [9.078, 10.306, 18.146], [8.901, 9.199, 22.915], [10.245, 0.733, 22.359], [9.471, 9.474, 16.158], [9.257, 2.328, 24.593], [5.44, 0.737, 18.387], [2.193, 5.567, 21.981], [4.813, 1.219, 23.04], [9.925, 4.236, 18.615], [6.562, 4.077, 15.122], [8.534, 0.857, 23.474], [2.109, 5.691, 14.794], [10.572, 9.197, 21.679], [8.658, 3.984, 23.688], [10.253, 9.392, 19.567], [4.298, 2.49, 20.441], [3.204, 3.993, 16.345], [2.816, 7.6, 22.771], [1.811, 9.531, 22.52], [3.314, 0.282, 19.007], [9.839, 7.395, 15.759], [6.845, 1.909, 13.777], [3.889, 10.33, 16.24], [8.644, 4.087, 15.337], [0.392, 8.331, 14.096], [1.222, 7.649, 16.56], [8.576, 7.549, 14.107], [2.126, 9.423, 18.101], [3.025, 1.939, 17.819], [1.164, 4.315, 17.442], [0.501, 2.938, 13.032], [4.691, 5.996, 15.057], [1.87, 9.566, 13.616], [4.298, 2.586, 14.161], [3.186, 1.899, 15.713], [9.259, 8.726, 13.006], [10.372, 5.188, 15.57], [1.5, 3.076, 14.938], [3.712, 10.023, 12.101], [4.38, 10.346, 20.767], [0.402, 5.791, 19.58], [3.243, 8.366, 16.689], [10.112, 0.683, 15.638], [1.421, 0.308, 15.108], [3.121, 3.897, 18.392]]}, "run_times": ["melt and quench of 2 cells with the learned potential PET-MAD, 64 runs (168 atoms): 2,771 to 4,837 s each on 4 vCPUs (AMD EPYC, Intel Xeon).", "r²SCAN relaxation, 128 runs (168 atoms): 106 to 725 s each on 16 vCPUs (AMD EPYC, Intel Xeon).", "HSE06 single point, 4 runs (168 atoms): 511 to 561 s each on 16 vCPUs (AMD EPYC)."]}